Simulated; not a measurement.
{"formula": "Cs2SnI2Cl2", "space_group": "I4/mmm", "property": "Bader charges", "method": {"name": "r²SCAN+rVV10, with Bader's analysis of the density", "program": "our DFT code", "known_error": "In our tests on over 100 crystals, our DFT code's and VASP's mean charges of an element differed by 0.01 e in the median, and by about 0.3 e at most, in perchlorates, where our DFT code's match a calculation with all the electrons."}, "notes": ["A Bader charge is not an oxidation state: in a salt it's usually smaller, and in an alloy it also counts how the atoms share the space.", "Our own script averages the atoms' charges, and gives any maximum of the density on a bond between two like atoms of a non-metal or metalloid to those atoms.", "The values leave out spin–orbit coupling.", "The remaining notes are on the crystal's structure and ground state.", "The gap of a halide in r²SCAN+rVV10 is typically 25 to 35% too narrow, by our tests.", "With spin–orbit coupling a gap in r²SCAN+rVV10 is usually too narrow, so it needn't be nearer the real one than the gap without."], "values": {"mean_charges_e": {"Cs": 0.85, "Sn": 1.2, "I": -0.7, "Cl": -0.75}, "mean_basin_volumes_Å3": {"Cs": 40.1, "Sn": 22.1, "I": 59.0, "Cl": 32.1}}, "structure": {"cell": {"a": 5.555, "c": 18.804}, "sites": [["Cs", "4e", 0, 0, 0.3711], ["Sn", "2a", 0, 0, 0], ["I", "4e", 0, 0, 0.1681], ["Cl", "4c", 0, 0.5, 0]], "relaxed_in": "r²SCAN+rVV10", "starting_structure": "a calculated one from the Open Quantum Materials Database"}, "ground_state": {"method": "r²SCAN+rVV10", "program": "our DFT code", "energy_above_hull_meV_per_atom": 0, "magnetic_order": "none"}, "run_times": {"this_property": ["Our DFT code, r²SCAN+rVV10 single point with Bader charges (7 atoms, 147 k-points): 16 s on 4 vCPUs (AMD EPYC)."]}}